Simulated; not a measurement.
{"formula": "Ca5In2As6", "space_group": "Pbam", "property": "effective masses", "method": {"name": "r²SCAN+rVV10 without spin–orbit coupling or phonons, as the bare bands' conductivity masses, averaged over each edge's carriers at 300 K", "program": "The DFT code and BoltzTraP2 26.3.1", "known_error": "In our tests against HSE06 with spin–orbit coupling, r²SCAN's mean masses were 8% off for the electrons of 12 semiconductors and 13% off for the holes of nine, which were mostly too light."}, "notes": ["A carrier's mass is the harmonic mean over directions.", "The distance to the next band is the least at one k-point, among the states within 0.1 eV of the edge.", "Spin–orbit coupling on its heavy atoms can change the masses markedly.", "Coordinates of k are in the reciprocal axes of the conventional cell."], "caution": "The crystal's structure or ground state is in some doubt; see the notes after the results.", "values": {"electron_mass_mₑ": 0.34, "electron_masses_by_direction_mₑ": {"along b": 0.23, "along c": 0.27, "along a": 1.3}, "electron_density_of_states_mass_mₑ": 0.62, "effective_density_of_conduction_states_at_300_K_per_cm3": 1.2e+19, "conduction_bottom_at": "near k = (0, 0.44, 0)", "distance_to_the_next_conduction_band_eV": 0.0, "hole_mass_mₑ": 0.51, "hole_masses_by_direction_mₑ": {"along c": 0.2, "along b": 1.1, "along a": 11}, "hole_density_of_states_mass_mₑ": 1.9, "effective_density_of_valence_states_at_300_K_per_cm3": 6.6e+19, "valence_top_at": "near k = (0, 0.44, 0)", "distance_to_the_next_valence_band_eV": 0.0}, "structure": {"cell": {"a": 11.412, "b": 13.36, "c": 4.266}, "sites": [["Ca", "2a", 0, 0, 0], ["Ca", "4g", 0.0891, 0.2506, 0], ["Ca", "4g", 0.1789, 0.5122, 0], ["In", "4h", 0.1656, 0.7155, 0.5], ["As", "4g", 0.1614, 0.8287, 0], ["As", "4h", 0.0303, 0.41, 0.5], ["As", "4h", 0.1506, 0.0967, 0.5]], "relaxed_in": "r²SCAN+rVV10", "starting_structure": "a calculated one from the Alexandria database"}, "ground_state": {"method": "r²SCAN+rVV10", "program": "dft", "energy_above_hull_meV_per_atom": 0, "magnetic_order": "none"}, "notes_on_the_results": {"notes": ["The remaining notes are on the crystal's structure and ground state.", "At its size, the gap in r²SCAN+rVV10 is typically 20 to 40% too narrow, by our tests, and can be under half the real one."]}, "run_times": {"this_property": ["r²SCAN+rVV10 single point with band energies, 7 runs (26 atoms, 40 k-points): from 14 s (bands at 1 k-point) to 79 s (bands at 206 k-points) on 16 vCPUs, summing to 5.8 min.", "BoltzTraP2, band interpolation and Boltzmann transport (26 atoms, 7 bands, 545 irreducible k-points): 9 s on 4 vCPUs (AMD EPYC).", "Together these used 93 vCPU-minutes."]}}